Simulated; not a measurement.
{"formula": "NiMoO4", "space_group": "P2/c", "property": "thermal expansion", "method": {"name": "the quasi-harmonic approximation to first order (Grüneisen's relation), by finite displacements in r²SCAN+U", "program": "The DFT code for the forces and stresses, with our own scripts for the phonons and their sums", "known_error": "In our test of r²SCAN on 31 insulators without moments, mostly simple and all bonded in three dimensions, which left out unsettled results, the mean coefficient near 300 K was typically 9% from the measured one, and nine in ten were within 20%."}, "notes": ["Wavevectors q are in the reciprocal axes of the conventional cell.", "The remaining notes are on the crystal's structure and ground state.", "In our tests on oxides of divalent Mn or Ni, the gap in r²SCAN with a U was mostly too narrow, by up to 1.8 eV.", "r²SCAN+U can choose the wrong magnetic order, or give one to a crystal that really has none."], "caution": "Some of these results are doubtful; see the notes after them.", "structure": {"cell": {"a": 4.603, "b": 5.687, "c": 4.871, "beta": 90.77}, "sites": [["Ni", "2e", 0, 0.1611, 0.25], ["Mo", "2f", 0.5, 0.6862, 0.25], ["O", "4g", 0.2425, 0.122, 0.9056], ["O", "4g", 0.2798, 0.3922, 0.4341]], "relaxed_in": "r²SCAN+U (U = 2.4 eV on Ni and 2.7 eV on Mo)", "starting_structure": "a calculated one from the Materials Project"}, "values": {"mean_linear_expansion_at_300_K_1e-6_per_K": null}, "ground_state": {"method": "r²SCAN+U", "program": "dft", "energy_above_hull_meV_per_atom": 0, "magnetic_order": "antiferromagnetic"}, "notes_on_the_results": {"notes": ["The expansion isn't settled, since its wavevectors have to be checked by a finer set, which would probably take longer than a run is given here. The numbers that follow may be far off, and aren't counted as results. The phonons are frozen waves at 2 special wavevectors, in supercells of up to 48 atoms, with the crystal pulled and pushed by up to 0.8%. The wavevectors were chosen from the lattice alone, since none of the learned potentials could guide the choice.", "At 300 K the mean linear coefficient is 8.0 × 10⁻⁶/K: 9.6 along a, 5.8 along b and 8.4 along c. The mean coefficient is 3.6 at 100 K, 6.5 at 200 K, 8.7 at 400 K, 9.1 at 500 K, 9.5 at 700 K and 9.8 at 1000 K, and averages 9.3 from 300 to 1000 K. By 1300 K its length in one direction has changed by over 1.7%, beyond which this first-order theory isn't trusted. At face value, and if the crystal stays solid, it gives 9.9 at 1300 K. The modes and the stiffness are kept as at 0 K, so above 300 K a real crystal's coefficient usually rises further than these do.", "At 300 K the coefficient is the mean Grüneisen parameter, 1.34, times the heat capacity, 2.87 J/(K cm³), over three times the bulk modulus, 161.3 GPa by Reuss's bound, all at the volume that zero-point motion gives at 0 K. The first two multiply to the thermal pressure coefficient, by which the pressure rises at fixed volume: 3.85 MPa/K. The full quasi-harmonic approximation, which lets the crystal soften as it swells, gives 8.4 × 10⁻⁶/K, and in insulators tends to overshoot. Here the full approximation takes each frequency as a straight line in the strain. In our test on seven cubic crystals, a fifth to a third of its rise over the first-order value came from that simplification.", "The lowest third of the modes, at 174 cm⁻¹ on average and with 39% of their kinetic energy on Ni, have a Grüneisen parameter of 1.68, and add 4.2 × 10⁻⁶/K to the mean coefficient. For the middle third (339 cm⁻¹, 79% on O) those are 1.12 and 2.4, and for the highest (651 cm⁻¹, 92% on O) 1.06 and 1.4. Each parameter may be off by 0.4 or more. No mode at these wavevectors has a negative Grüneisen parameter.", "In so low a symmetry the expansion's principal directions needn't be the cell's axes. The three principal coefficients are 4.0, 5.8 and 14.1 × 10⁻⁶/K at 300 K. The lowest lies at 48° to a, 90° to b and 41° to c, and the highest at 42° to a, 90° to b and 49° to c. At that rate β changes by −0.58° for each 1000 K.", "Zero-point motion changes the static crystal's volume by +0.70%, and warming to 300 K by a further +0.43%, which makes 10.75 Å³ per atom. That takes the bulk modulus from the static crystal's 166.1 GPa to 158.4. The heat capacity at 300 K is 18.5 J/(K·mol of atoms) at constant volume, and 18.7 at constant pressure.", "The calculated modes' frequencies follow, in cm⁻¹ at the volume of 0 K, with each one's Grüneisen parameter under an even pressure in brackets. At q = (1/4, 0, 0), which stands for 50.0% of the zone: 41 (8.11), 70 (1.12), 111 (1.45), 118 (2.92), 162 (0.82), 193 (1.57), 196 (1.77), 206 (1.77), 218 (1.21), 220 (2.00), 231 (0.52), 243 (1.49), 262 (1.31), 294 (1.05), 298 (0.89), 305 (1.09), 315 (0.38), 319 (0.84), 325 (1.22), 355 (0.87), 367 (1.27), 406 (1.26), 408 (0.67), 428 (1.48), 442 (1.72), 470 (1.67), 495 (1.10), 525 (1.22), 588 (0.95), 645 (0.95), 658 (1.10), 677 (0.74), 743 (0.95), 827 (0.68), 841 (0.59), 879 (0.57). At q = (1/4, 0, −1/2), which stands for 50.0% of the zone: 114 (0.66), 124 (1.16), 129 (0.78), 154 (1.60), 157 (0.41), 159 (1.53), 198 (2.41), 208 (0.96), 218 (1.44), 234 (1.05), 239 (2.05), 243 (1.04), 258 (2.11), 270 (1.64), 288 (0.27), 307 (1.15), 316 (0.89), 334 (0.61), 353 (1.60), 355 (0.91), 369 (0.86), 389 (1.80), 407 (1.28), 418 (1.47), 445 (1.35), 452 (1.37), 522 (1.14), 524 (1.20), 609 (0.88), 652 (0.94), 681 (0.85), 716 (0.70), 731 (0.81), 810 (0.69), 841 (0.68), 849 (0.69).", "In DFT the crystal has no imaginary mode at the wavevectors that were calculated for these numbers, at the volume that it has at rest. But in the learned potential PET-OMat, which relaxes the structure in place of DFT, the crystal has modes that are very soft or change very steeply with strain. If it has a very soft mode after all, so few wavevectors miss what that adds. Left out are defects, melting and other changes of phase, and any anharmonicity beyond the modes' shift with strain. The spins are held in their order of 0 K at every temperature, so the change of volume as that order is lost, as in Invar, is left out too, as is their heat capacity. Heat's excitation of an ion's low-lying d or f levels isn't calculated, so where such levels are unequally filled the axes can be far off.", "Its harmonic spectrum, by frozen waves, leaves it unsettled whether any mode is imaginary. The lowest came out at 6i cm⁻¹ at q = (0, 1/2, 0)."]}, "run_times": {"this_property": ["The learned potential PET-OMat, relaxation, and quasi-harmonic phonons in supercells (12-atom unit cell): 2.9 min on 4 vCPUs (AMD EPYC).", "r²SCAN+U single point (24 atoms, 100 k-points, spin-polarised): 19 s on 16 vCPUs (AMD EPYC).", "r²SCAN+U single point, 191 runs (spin-polarised): from 13 s (24 atoms, 100 k-points) to 6.2 min (48 atoms, 48 k-points) on 16 vCPUs (Intel Xeon), summing to 5.1 h.", "Together these used 82 vCPU-hours."]}}